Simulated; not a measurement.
{"formula": "Pd4GeP", "space_group": "Pnma", "property": "relaxed structure and formation energy", "method": {"name": "r²SCAN", "program": "dft", "known_error": "On alloys and other crystals with few anions or none in our tests, it missed measured formation enthalpies by 0.05 eV per atom and volumes by 1.5% on average. Its competing phases and elements may have used any of our builds. Put on one zero, their energies agreed within 0.13 meV per atom in nine of ten, but about one magnetic run in fifty ended in another state."}, "notes": ["The hull is built from a list of measured and predicted phases of these elements, in the same method. Most of those were relaxed by a learned potential and then loosely by DFT, which in a few left the potential's cell as it was.", "In our tests the cohesive energies of 22 transition metals missed by 0.4 eV per atom on average, and a compound carries its elements' errors in proportion.", "The states at the Fermi level are averaged over about 0.1 eV.", "A label such as Pd1 counts that element's sites, in the structure's order.", "The formation energy is relative to fcc Pd (ferromagnetic in r²SCAN, unlike the real metal; the moments lower that metal by about 10 meV per Pd atom), diamond Ge and black P (measured enthalpies usually start from red P or else from white P, which lies higher).", "Our list of phases has no other structure of this formula, so none was compared."], "structure": {"cell": {"a": 6.563, "b": 3.385, "c": 15.816}, "sites": [["Pd", "4c", 0.0173, 0.25, 0.2138], ["Pd", "4c", 0.0439, 0.25, 0.9323], ["Pd", "4c", 0.1051, 0.25, 0.4412], ["Pd", "4c", 0.1552, 0.25, 0.6564], ["Ge", "4c", 0.2846, 0.25, 0.8101], ["P", "4c", 0.2392, 0.25, 0.0584]], "relaxed_in": "r²SCAN", "before_relaxation": {"source": "a calculated one from the Alexandria database", "space_group": "Pnma", "cell": {"a": 6.717, "b": 3.263, "c": 16.303}, "sites": [["Pd", "4c", 0.0122, 0.25, 0.2153], ["Pd", "4c", 0.043, 0.25, 0.9312], ["Pd", "4c", 0.1048, 0.25, 0.4414], ["Pd", "4c", 0.1603, 0.25, 0.6558], ["Ge", "4c", 0.2889, 0.25, 0.8107], ["P", "4c", 0.2415, 0.25, 0.0542]]}}, "values": {"formation_energy_eV_per_atom": -0.488, "energy_above_hull_meV_per_atom": 29, "cohesive_energy_eV_per_atom": 4.43, "band_gap_eV": 0.0, "states_at_fermi_level_per_eV_per_atom": 0.29, "unenhanced_sommerfeld_coefficient_mJ_per_K2_per_mol_of_atoms": 0.68, "density_g_per_cm3": 10.01, "volume_Å3_per_atom": 14.64, "magnetic_order": "none", "dimensions_of_bonding": 3, "is_polar": false, "nearest_neighbours_Å": {"Pd–P": 2.37, "Pd–Ge": 2.49}, "neighbours": {"Pd1": "4 Ge (2 at 2.62 and 2 at 2.63 Å), 1 P at 2.86 Å and 6 Pd (2 at 2.88 and 4 at 2.89 Å)", "Pd2": "3 P (1 at 2.37 and 2 at 2.52 Å), 1 Ge at 2.50 Å and 7 Pd at 2.79 to 2.91 Å", "Pd3": "3 P (1 at 2.40 and 2 at 2.71 Å), 2 Ge at 2.77 Å and 6 Pd (4 at 2.86 and 2 at 2.87 Å)", "Pd4": "2 P at 2.40 Å, 2 Ge at 2.49 and 2.57 Å and 7 Pd at 2.86 to 2.91 Å", "Ge": "9 Pd at 2.49 to 2.77 Å", "P": "9 Pd at 2.37 to 2.86 Å"}, "shortest_distances_of_other_pairs_Å": {"Ge–Ge": 3.39}, "lowest_mixture_of_other_formulas": [{"formula": "Pd6Ge2P", "space_group": "P-62m", "share_of_atoms": 0.75, "formation_energy_eV_per_atom": -0.521, "structure_is_by_analogy": true}, {"formula": "Pd3P", "space_group": "Pnma", "share_of_atoms": 0.2, "formation_energy_eV_per_atom": -0.509, "structure_is_from": "the Materials Project"}, {"formula": "PdP2", "space_group": "C2/c", "share_of_atoms": 0.05, "formation_energy_eV_per_atom": -0.497, "structure_is_from": "the Materials Project"}], "energy_above_that_mixture_meV_per_atom": 29}, "notes_on_the_results": {"notes": ["DFT reaches this structure both by itself and after a learned potential has taken the relaxation's first steps. No distortion of lower symmetry was looked for, except any that an order of spins or orbitals brings, so the crystal may be unstable against one.", "Through its 1 P, Pd1 shares corners with 8 Pd (Pd–P–Pd 65 to 141°). Through their 3 P, Pd2 and Pd3 each share edges with 4 Pd, and corners with 16 Pd (Pd–P–Pd 65 to 141°). Through its 2 P, Pd4 shares edges with 2 Pd, and corners with 12 Pd (Pd–P–Pd 66 to 141°). That count leaves out Ge.", "The relaxed crystal is itself among the listed phases, one from Alexandria.", "No lower state came from starting with parallel spins."]}, "run_times": {"relaxation_and_ground_state": ["The learned potential PET-MAD, first guess at the structure, which DFT may not use (24 atoms): 13 s on 4 vCPUs (Intel Xeon).", "r²SCAN single point, 3 runs (24 atoms): from 37 s (108 k-points, light settings) to 64 s (30 k-points, spin-polarised) on 4 vCPUs (Intel Xeon), summing to 2.7 min.", "r²SCAN single point, 3 runs (24 atoms): from 26 s (108 k-points, spin-polarised, light settings) to 50 s (264 k-points) on 16 vCPUs (Intel Xeon), summing to 1.8 min.", "r²SCAN relaxation, 2 runs (24 atoms): 14 s (40 k-points, 5 steps) and 59 s (108 k-points, 8 steps) on 16 vCPUs (Intel Xeon).", "r²SCAN single point with band energies (24 atoms, 140 k-points, bands at 150 k-points): 1.7 min on 16 vCPUs (Intel Xeon).", "Together these used 87 vCPU-minutes."]}}